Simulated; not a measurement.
{"formula": "VNi4Pd2", "space_group": "P1", "property": "electric field gradients and quadrupole couplings", "method": {"name": "r²SCAN", "program": "our DFT code", "known_error": "In our tests on 74 crystals, none a known magnet or with a U, 83 quadrupole couplings lay typically 10% from the measured ones, but small ones can be far off, and in four salts with nearly degenerate d orbitals Fe's Mössbauer splittings were mostly 1.6 to 3 times too large."}, "notes": ["The gradients are for atoms at rest. Vzz is the tensor's principal value of largest size. A coupling is the size of eQVzz/h, for the isotope's tabulated quadrupole moment Q (Stone, IAEA, INDC(NDS)-0833, 2021). A site's number counts its element's sites in the structure's order.", "The gradients are those of the magnetic state, whose order, uneven filling of the orbitals or slight distortion can give a site a gradient or an asymmetry that the structure's symmetry forbids. Where it makes a site's atoms differ, the largest is given. An NQR line leaves out the hyperfine field of that order, which would split it."], "caution": "Some of these results are doubtful; see the notes after them.", "values": {"sites": {"V1": {"Vzz_1e21_V_per_m2": 1.5, "asymmetry": 0.19, "Vzz_axis": "towards a neighbouring Ni", "isotope": "51V", "quadrupole_coupling_size_MHz": 1.89, "highest_NQR_line_MHz": 0.403}, "V2": {"Vzz_1e21_V_per_m2": -0.94, "asymmetry": 0.38, "Vzz_axis": "towards a neighbouring Ni", "isotope": "51V", "quadrupole_coupling_size_MHz": 1.18, "highest_NQR_line_MHz": 0.248}, "Ni1": {"Vzz_1e21_V_per_m2": 2.2, "asymmetry": 0.96, "isotope": "61Ni", "quadrupole_coupling_size_MHz": 8.6, "highest_NQR_line_MHz": 4.91}, "Ni2": {"Vzz_1e21_V_per_m2": -1.59, "asymmetry": 0.49, "isotope": "61Ni", "quadrupole_coupling_size_MHz": 6.24, "highest_NQR_line_MHz": 3.25}, "Ni3": {"Vzz_1e21_V_per_m2": -2.12, "asymmetry": 0.78, "isotope": "61Ni", "quadrupole_coupling_size_MHz": 8.3, "highest_NQR_line_MHz": 4.56}, "Ni4": {"Vzz_1e21_V_per_m2": -3.18, "asymmetry": 0.75, "isotope": "61Ni", "quadrupole_coupling_size_MHz": 12.5, "highest_NQR_line_MHz": 6.79}, "Ni5": {"Vzz_1e21_V_per_m2": -2.13, "asymmetry": 0.37, "isotope": "61Ni", "quadrupole_coupling_size_MHz": 8.33, "highest_NQR_line_MHz": 4.26}, "Ni6": {"Vzz_1e21_V_per_m2": 2.14, "asymmetry": 0.71, "isotope": "61Ni", "quadrupole_coupling_size_MHz": 8.37, "highest_NQR_line_MHz": 4.52}, "Ni7": {"Vzz_1e21_V_per_m2": 3.94, "asymmetry": 0.77, "isotope": "61Ni", "quadrupole_coupling_size_MHz": 15.4, "highest_NQR_line_MHz": 8.45}, "Ni8": {"Vzz_1e21_V_per_m2": 1.26, "asymmetry": 0.7, "isotope": "61Ni", "quadrupole_coupling_size_MHz": 4.95, "highest_NQR_line_MHz": 2.67}, "Pd1": {"Vzz_1e21_V_per_m2": -3.95, "asymmetry": 0.25, "isotope": "105Pd", "quadrupole_coupling_size_MHz": 63.0, "highest_NQR_line_MHz": 18.7}, "Pd2": {"Vzz_1e21_V_per_m2": 3.82, "asymmetry": 0.54, "isotope": "105Pd", "quadrupole_coupling_size_MHz": 60.9, "highest_NQR_line_MHz": 17.4}, "Pd3": {"Vzz_1e21_V_per_m2": -4.51, "asymmetry": 0.32, "isotope": "105Pd", "quadrupole_coupling_size_MHz": 72.0, "highest_NQR_line_MHz": 21.2}, "Pd4": {"Vzz_1e21_V_per_m2": 5.76, "asymmetry": 0.14, "isotope": "105Pd", "quadrupole_coupling_size_MHz": 91.9, "highest_NQR_line_MHz": 27.5}}}, "structure": {"cell": {"a": 5.209, "b": 5.693, "c": 6.813, "alpha": 114.72, "beta": 100.65, "gamma": 103.26}, "sites": [["V", "1a", 0, 0, 0], ["V", "1a", 0.3489, 0.8638, 0.5768], ["Ni", "1a", 0.1316, 0.1113, 0.4127], ["Ni", "1a", 0.1968, 0.7069, 0.1335], ["Ni", "1a", 0.2877, 0.2672, 0.8538], ["Ni", "1a", 0.4969, 0.9906, 0.9929], ["Ni", "1a", 0.722, 0.6971, 0.1304], ["Ni", "1a", 0.7863, 0.2588, 0.863], ["Ni", "1a", 0.8816, 0.8625, 0.5759], ["Ni", "1a", 0.925, 0.4269, 0.2724], ["Pd", "1a", 0.0741, 0.5577, 0.7076], ["Pd", "1a", 0.4261, 0.4297, 0.2799], ["Pd", "1a", 0.5785, 0.5717, 0.7175], ["Pd", "1a", 0.6369, 0.108, 0.4173]], "relaxed_in": "r²SCAN", "starting_structure": "a calculated one from the Alexandria database"}, "ground_state": {"method": "r²SCAN", "program": "our DFT code", "energy_above_hull_meV_per_atom": 83, "magnetic_order": "ferrimagnetic", "kind_of_order_is_decided_in_this_method": false}, "notes_on_the_results": {"notes": ["By Löwdin's projections, V1's d orbitals hold 3.88 electrons, and dxy + dx²−y² − (dxz + dyz)/2 − dz² is +0.07, with z along the axis of Vzz; V2's d orbitals hold 3.87 electrons, and dxy + dx²−y² − (dxz + dyz)/2 − dz² is −0.03, with z along the axis of Vzz. These counts move charge from anions to cations, so they compare only between sites with like neighbours, and to about 0.03 electron. A positive imbalance makes Vzz more positive, but uneven p orbitals, which aren't counted, often outweigh it.", "The gradient at Pd1, Pd2, Pd3 and Pd4 is what is left of large parts that cancel. In our repeats of gradients over 0.3 × 10²¹ V/m² that passed our other checks, our DFT code's and VASP's sizes differed by over a quarter at 3 of 36 sites of Pd and 12 of 55 of Pt.", "The gradient at Ni1, Ni2, Ni3, Ni4, Ni5, Ni6, Ni7 and Ni8 is less sure than the known error says. In our repeats of gradients over 0.3 × 10²¹ V/m² that passed our other checks, our DFT code's and VASP's sizes differed by over a quarter at 17 of 48 sites of Ni and 12 of 44 of Ir, against 4% of all others.", "At Ni1, Ni2, Ni3, Ni4, Ni5, Ni6, Ni7, Ni8, Pd1, Pd2, Pd3 and Pd4, a coarser mesh of k-points may change the gradient by up to a quarter, or by 0.04 × 10²¹ V/m² where it is small.", "Where the asymmetry is near 1, Vzz's sign and axis say little.", "The remaining notes are on the crystal's structure and ground state.", "The magnetic order is undecided, since the lowest states are too close to rank with confidence. DFT often gives a metal weak moments that the real one lacks, so this one's may not be real."]}, "run_times": {"this_property": ["Our DFT code, r²SCAN single point with electric field gradients, 2 runs (14 atoms, spin-polarised): 20 min (630 k-points) and 22 min (1,188 k-points) on 16 vCPUs (Intel Xeon).", "Our DFT code, r²SCAN single point (14 atoms, 640 k-points, spin-polarised): 18 min on 16 vCPUs (Intel Xeon).", "Together these used 16 vCPU-hours."]}}